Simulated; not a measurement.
{"formula": "BaNd2Mo4O16", "space_group": "C2/c", "property": "electric field gradients and quadrupole couplings", "method": {"name": "r²SCAN", "program": "our DFT code", "known_error": "In our tests on 74 crystals, 83 quadrupole couplings of various elements lay typically 10% from the measured ones, and within 25% four times in five, though small ones can be far off."}, "notes": ["The gradients are for atoms at rest. Vzz is the tensor's principal value of largest size. A coupling is the size of eQVzz/h, for the isotope's tabulated quadrupole moment Q (Stone, IAEA, INDC(NDS)-0833, 2021). A site's number counts its element's sites in the structure's order.", "Any hyperfine field from the 4f moments of Nd is left out.", "The remaining notes are on the crystal's structure and ground state.", "Nd is calculated as trivalent, with its 4f electrons held in the core, so their moment and levels are left out. Its PAW file is pslibrary's, regenerated with an added f projector that was set by agreement with VASP.", "The gap in r²SCAN is usually too narrow, but the 4f levels that are left out, above all Pr's and Tb's, can really lie inside a wide gap, and make the real one narrower still."], "caution": "Some of these results are doubtful; see the notes after them.", "structure": {"cell": {"a": 5.345, "b": 12.828, "c": 19.506, "beta": 91.23}, "sites": [["Ba", "4e", 0, 0.0316, 0.25], ["Nd", "8f", 0.0021, 0.1475, 0.4666], ["Mo", "8f", 0.0044, 0.2591, 0.8486], ["Mo", "8f", 0.0088, 0.4407, 0.0924], ["O", "8f", 0.1274, 0.1401, 0.8237], ["O", "8f", 0.1236, 0.4151, 0.3304], ["O", "8f", 0.1495, 0.331, 0.0471], ["O", "8f", 0.1568, 0.2416, 0.5697], ["O", "8f", 0.2094, 0.3048, 0.712], ["O", "8f", 0.2283, 0.4574, 0.605], ["O", "8f", 0.244, 0.1495, 0.137], ["O", "8f", 0.2506, 0.0175, 0.5367]], "relaxed_in": "r²SCAN", "starting_structure": "a measured one from the Crystallography Open Database"}, "values": {"sites": {"Ba": {"Vzz_1e21_V_per_m2": -14.6, "asymmetry": 0.45, "isotope": "137Ba", "quadrupole_coupling_size_MHz": 83.3, "highest_NQR_line_MHz": 43.0}, "Nd": {"Vzz_1e21_V_per_m2": null}, "Mo1": {"Vzz_1e21_V_per_m2": 3.44, "asymmetry": 0.56, "isotope": "95Mo", "quadrupole_coupling_size_MHz": 1.83, "highest_NQR_line_MHz": 0.52}, "Mo2": {"Vzz_1e21_V_per_m2": 6.91, "asymmetry": 0.95, "isotope": "95Mo", "quadrupole_coupling_size_MHz": 3.68, "highest_NQR_line_MHz": 0.98}, "O1": {"Vzz_1e21_V_per_m2": 2.17, "asymmetry": 0.95, "Vzz_axis": "at 22° to its shortest bond (to Mo)", "isotope": "17O", "quadrupole_coupling_size_MHz": 1.34, "highest_NQR_line_MHz": 0.358}, "O2": {"Vzz_1e21_V_per_m2": 1.25, "asymmetry": 0.69, "Vzz_axis": "at 27° to its shortest bond (to Mo)", "isotope": "17O", "quadrupole_coupling_size_MHz": 0.776, "highest_NQR_line_MHz": 0.216}, "O3": {"Vzz_1e21_V_per_m2": 3.67, "asymmetry": 0.31, "Vzz_axis": "towards a neighbouring Mo", "isotope": "17O", "quadrupole_coupling_size_MHz": 2.27, "highest_NQR_line_MHz": 0.669}, "O4": {"Vzz_1e21_V_per_m2": 3.45, "asymmetry": 0.05, "Vzz_axis": "towards a neighbouring Mo", "isotope": "17O", "quadrupole_coupling_size_MHz": 2.14, "highest_NQR_line_MHz": 0.641}, "O5": {"Vzz_1e21_V_per_m2": -1.88, "asymmetry": 0.87, "Vzz_axis": "at 83° to its shortest bond (to Mo)", "isotope": "17O", "quadrupole_coupling_size_MHz": 1.16, "highest_NQR_line_MHz": 0.314}, "O6": {"Vzz_1e21_V_per_m2": -3.05, "asymmetry": 0.9, "Vzz_axis": "at 81° to its shortest bond (to Mo)", "isotope": "17O", "quadrupole_coupling_size_MHz": 1.89, "highest_NQR_line_MHz": 0.507}, "O7": {"Vzz_1e21_V_per_m2": -2.8, "asymmetry": 0.97, "Vzz_axis": "at 86° to its shortest bond (to Mo)", "isotope": "17O", "quadrupole_coupling_size_MHz": 1.74, "highest_NQR_line_MHz": 0.461}, "O8": {"Vzz_1e21_V_per_m2": 3.37, "asymmetry": 0.9, "Vzz_axis": "towards a neighbouring Mo", "isotope": "17O", "quadrupole_coupling_size_MHz": 2.09, "highest_NQR_line_MHz": 0.561}}}, "ground_state": {"method": "r²SCAN", "program": "our DFT code", "energy_above_hull_meV_per_atom": 0, "magnetic_order_without_4f_moments": "none"}, "notes_on_the_results": {"notes": ["In 10²¹ V/m², Vzz comes out as −5.49 (asymmetry 0.37) at Nd. That isn't given as a value, since the 4f electrons are frozen as a round shell, which leaves out their own gradient.", "By Löwdin's projections, O3's p orbital along the axis of Vzz holds 1.55 electrons, and the two across it 1.68 each on average; O4's p orbital along the axis of Vzz holds 1.56 electrons, and the two across it 1.68 each on average; O8's p orbital along the axis of Vzz holds 1.55 electrons, and the two across it 1.67 each on average. These counts move charge from anions to cations, so they compare only between sites with like neighbours, and to about 0.03 electron. In our tests an imbalance of under 0.2 electron followed the gradient poorly.", "Where the asymmetry is near 1, Vzz's sign and axis say little."]}, "run_times": {"this_property": ["Our DFT code, r²SCAN single point with electric field gradients (46 atoms, 54 k-points): 30 s on 16 vCPUs (AMD EPYC).", "Our DFT code, r²SCAN single point (46 atoms, 54 k-points): 44 s on 16 vCPUs (AMD EPYC).", "Together these used 20 vCPU-minutes."]}}